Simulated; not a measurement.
{"formula": "Y2HfCo2", "space_group": "Immm", "property": "electric field gradients and quadrupole couplings", "method": {"name": "r²SCAN", "program": "dft", "known_error": "In our tests on 74 crystals, none a known magnet or with a U, 83 quadrupole couplings lay typically 10% from the measured ones, but small ones can be far off, and in four salts with nearly degenerate d orbitals Fe's Mössbauer splittings were mostly 1.6 to 3 times too large."}, "notes": ["The gradients are for atoms at rest. Vzz is the tensor's principal value of largest size. A coupling is the size of eQVzz/h, for the isotope's tabulated quadrupole moment Q (Stone, IAEA, INDC(NDS)-0833, 2021).", "Spin–orbit coupling is left out, which can move the gradients at and beside Hf. In our tests it moved some heavy elements' by next to nothing, and Bi's in Bi₂Se₃ by over half.", "The gradients are those of the magnetic state, whose order, uneven filling of the orbitals or slight distortion can give a site a gradient or an asymmetry that the structure's symmetry forbids. Where it makes a site's atoms differ, the largest is given. An NQR line leaves out the hyperfine field of that order, which would split it.", "The remaining notes are on the crystal's structure and ground state.", "r²SCAN puts the magnetic metals Cr, Fe and Co too low in energy beside many of their compounds, so one that has been made can seem unstable, most of all where that element is among its competing phases.", "r²SCAN can give a metal moments that are too large, or that the real one lacks, and can choose the wrong order."], "caution": "Some of these results are doubtful; see the notes after them.", "structure": {"cell": {"a": 3.821, "b": 5.714, "c": 9.353}, "sites": [["Y", "4i", 0, 0, 0.2981], ["Hf", "2b", 0, 0.5, 0.5], ["Co", "4g", 0, 0.2993, 0]], "relaxed_in": "r²SCAN", "starting_structure": "a calculated one from the Alexandria database"}, "values": {"sites": {"Y": {"Vzz_1e21_V_per_m2": 4.93, "asymmetry": 0.54}, "Hf": {"Vzz_1e21_V_per_m2": 19.2, "asymmetry": 0.24, "isotope": "177Hf", "quadrupole_coupling_size_MHz": 1565, "highest_NQR_line_MHz": 333}, "Co": {"Vzz_1e21_V_per_m2": -1.83, "asymmetry": 0.98, "isotope": "59Co", "quadrupole_coupling_size_MHz": 18.6, "highest_NQR_line_MHz": 3.57}}}, "ground_state": {"method": "r²SCAN", "program": "dft", "energy_above_hull_meV_per_atom": 142, "magnetic_order": "antiferromagnetic"}, "notes_on_the_results": {"notes": ["By Löwdin's projections, Co's d orbitals hold 7.95 electrons, and dxy + dx²−y² − (dxz + dyz)/2 − dz² is +0.02, with z along the axis of Vzz. These counts move charge from anions to cations, so they compare only between sites with like neighbours, and to about 0.03 electron. A positive imbalance makes Vzz more positive, but uneven p orbitals, which aren't counted, often outweigh it.", "At Y and Hf, a coarser mesh of k-points may change the gradient by up to a quarter, or by 0.04 × 10²¹ V/m² where it is small.", "Where the asymmetry is near 1, Vzz's sign and axis say little."]}, "run_times": {"this_property": ["r²SCAN single point with electric field gradients, 2 runs (10 atoms, spin-polarised): 1.8 min (968 k-points) and 2.9 min (1,920 k-points) on 16 vCPUs (AMD EPYC).", "r²SCAN single point (10 atoms, 480 k-points, spin-polarised): 74 s on 16 vCPUs (AMD EPYC).", "Together these used 94 vCPU-minutes."]}}